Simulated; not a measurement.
{"series": "Capture at the (-1/-2) level of V on a cation's site, in several hosts", "what_changes": "the host", "about": "These values are gathered from the members' own records, and the series may have further members that aren't given here. A pair of members is compared in the methods that have both. The methods disagree on it if two put it in opposite orders, each by more than any stated margin, and it's otherwise too close to tell if one is within that margin. Signs are counted likewise. A percentage is null where the mean size is within the margin. Agreement between methods doesn't show that they're right.", "quantities": [{"quantity": "the level above the valence band, in eV", "methods_and_checks": ["DFT, in supercells of 120 to 224 sites, with the screened hybrid HSE06, r²SCAN with 1/ε∞ of exact exchange (DD-r²SCAN), the middle-range hybrid HISS and plain r²SCAN. Each has its own band edges and its own curves, along the line between the two charges' minima. A small v is a vacancy. HSE06's levels passed their lab check, missing 55 measured ones, mostly in Si, Ge and GaN, by 0.13 eV on average (10% of the gap), while HISS's and r²SCAN's failed it. HSE06's differences within a host missed by 0.14 eV, nearly their own mean size, its only three in oxides were about 0.4 eV too shallow, and no gate oxide or silicon nitride was checked."], "members": [{"member": "V_Zr in monoclinic ZrO₂", "HSE06": 4.48, "DD-r²SCAN": 4.76, "HISS": 4.93, "r²SCAN": 3.8}, {"member": "V_Hf in monoclinic HfO₂", "HSE06": 4.65, "DD-r²SCAN": 4.95, "HISS": 5.1, "r²SCAN": 3.93}, {"member": "V_Si in β-Si₃N₄", "HSE06": 5.08, "DD-r²SCAN": 5.58, "HISS": 5.5, "r²SCAN": 4.53}, {"member": "V_Si in orthorhombic Si₂N₂O", "note": "It's outside the gap in r²SCAN.", "HSE06": 6.24, "DD-r²SCAN": 6.97, "HISS": 6.66, "r²SCAN": 5.65}, {"member": "V_Hf in hafnon, HfSiO₄", "HSE06": 5.16, "DD-r²SCAN": 5.68, "HISS": 5.63, "r²SCAN": 4.45}], "agreement": {"margin": 0.03, "all methods": {"on_each_member's_sign": {"agree": 5, "disagree": 0}, "on_each_pair's_order": {"agree": 9, "disagree": 1}}, "DD-r²SCAN against HSE06": {"on_each_member's_sign": {"agree": 5, "disagree": 0}, "on_each_pair's_order": {"agree": 10, "disagree": 0}, "mean_difference": 0.466, "mean_absolute_difference_as_percent_of_the_mean_size": 9.1, "mean_absolute_difference_in_changes_between_members_as_percent_of_their_mean_size": 27.8}, "HISS against HSE06": {"on_each_member's_sign": {"agree": 5, "disagree": 0}, "on_each_pair's_order": {"agree": 10, "disagree": 0}, "mean_difference": 0.442, "mean_absolute_difference_as_percent_of_the_mean_size": 8.6, "mean_absolute_difference_in_changes_between_members_as_percent_of_their_mean_size": 3.2}, "r²SCAN against HSE06": {"on_each_member's_sign": {"agree": 5, "disagree": 0}, "on_each_pair's_order": {"agree": 9, "disagree": 1}, "mean_difference": -0.65, "mean_absolute_difference_as_percent_of_the_mean_size": 12.7, "mean_absolute_difference_in_changes_between_members_as_percent_of_their_mean_size": 11.4}}}, {"quantity": "the mean of the two charges' relaxation energies, in eV", "methods_and_checks": ["DFT, in supercells of 120 to 224 sites, with the screened hybrid HSE06, r²SCAN with 1/ε∞ of exact exchange (DD-r²SCAN), the middle-range hybrid HISS and plain r²SCAN. Each has its own band edges and its own curves, along the line between the two charges' minima. A small v is a vacancy. These missed their lab check: 20 in HSE06, mostly in GaN, were too large by 0.17 eV on average (53% of their mean), as an offset and not a factor, though changes within a host were good to 28%."], "members": [{"member": "V_Zr in monoclinic ZrO₂", "note": "r²SCAN's rests on an extended curve.", "HSE06": 1.06, "DD-r²SCAN": 1.1, "HISS": 1.17, "r²SCAN": 0.9}, {"member": "V_Hf in monoclinic HfO₂", "note": "r²SCAN's rests on an extended curve.", "HSE06": 1.11, "DD-r²SCAN": 1.15, "HISS": 1.19, "r²SCAN": 0.98}, {"member": "V_Si in β-Si₃N₄", "HSE06": 0.7, "DD-r²SCAN": 0.79, "HISS": 0.81, "r²SCAN": 0.64}, {"member": "V_Si in orthorhombic Si₂N₂O", "HSE06": 1.05, "DD-r²SCAN": 1.18, "HISS": 1.17, "r²SCAN": 0.98}, {"member": "V_Hf in hafnon, HfSiO₄", "HSE06": 1.25, "DD-r²SCAN": 1.3, "HISS": 1.32, "r²SCAN": 1.16}], "agreement": {"margin": 0.03, "all methods": {"on_each_member's_sign": {"agree": 5, "disagree": 0}, "on_each_pair's_order": {"agree": 7, "disagree": 0, "too_close_to_tell": 3}}, "DD-r²SCAN against HSE06": {"on_each_member's_sign": {"agree": 5, "disagree": 0}, "on_each_pair's_order": {"agree": 8, "disagree": 0, "too_close_to_tell": 2}, "mean_difference": 0.07, "mean_absolute_difference_as_percent_of_the_mean_size": 6.8, "mean_absolute_difference_in_changes_between_members_as_percent_of_their_mean_size": 19.8}, "HISS against HSE06": {"on_each_member's_sign": {"agree": 5, "disagree": 0}, "on_each_pair's_order": {"agree": 7, "disagree": 0, "too_close_to_tell": 3}, "mean_difference": 0.098, "mean_absolute_difference_as_percent_of_the_mean_size": 9.5, "mean_absolute_difference_in_changes_between_members_as_percent_of_their_mean_size": 11.2}, "r²SCAN against HSE06": {"on_each_member's_sign": {"agree": 5, "disagree": 0}, "on_each_pair's_order": {"agree": 8, "disagree": 0, "too_close_to_tell": 2}, "mean_difference": -0.102, "mean_absolute_difference_as_percent_of_the_mean_size": 9.9, "mean_absolute_difference_in_changes_between_members_as_percent_of_their_mean_size": 22.4}}}, {"quantity": "the classical barrier to capturing an electron, in eV, where the level is in the gap and the curves give one under 2.5", "methods_and_checks": ["DFT, in supercells of 120 to 224 sites, with the screened hybrid HSE06, r²SCAN with 1/ε∞ of exact exchange (DD-r²SCAN), the middle-range hybrid HISS and plain r²SCAN. Each has its own band edges and its own curves, along the line between the two charges' minima. A small v is a vacancy. These missed their lab check: half of 16 in HSE06 were 0.12 to 2.3 eV where the measured activation energy is under 0.09, so a high one doesn't show that the real capture is slow."], "members": [{"member": "V_Zr in monoclinic ZrO₂", "note": "DD-r²SCAN's and r²SCAN's rest on an extended curve.", "HSE06": 0.02, "DD-r²SCAN": 0.0, "HISS": 0.0, "r²SCAN": 0.09}, {"member": "V_Hf in monoclinic HfO₂", "note": "r²SCAN's rests on an extended curve.", "HSE06": 0.0, "DD-r²SCAN": 0.04, "HISS": 0.01, "r²SCAN": 0.03}, {"member": "V_Si in β-Si₃N₄", "HSE06": 0.0, "HISS": 0.04, "r²SCAN": 0.01}, {"member": "V_Si in orthorhombic Si₂N₂O", "DD-r²SCAN": 0.0, "HISS": 0.03}, {"member": "V_Hf in hafnon, HfSiO₄", "note": "HSE06's, DD-r²SCAN's, HISS's and r²SCAN's rest on an extended curve.", "r²SCAN": 0.03}]}]}